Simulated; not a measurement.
{"material": "Pm-3m Ti₃AlN(100) on Pm-3m HfRu(100)", "family": "joints between two conductors", "design": {"substrate": "HfRu", "film": "Ti3AlN", "fit": 1}, "method": "One abrupt interface between two stoichiometric slabs in vacuum, at 0 K, with the film strained to the substrate. Each crystal was relaxed beforehand in r²SCAN+rVV10 in VASP. The learned potential PET-MAD ranked its faces and endings, and with D3 chose the arrangement, and but for a ferromagnet set the film's thinning and inner displacements and each slab's far face, which DFT holds as they are. r²SCAN+rVV10 in our DFT code (PAW, 480 eV, dipole correction) relaxed up to 6 Å on each side of the interface, and the same atoms of each slab alone, for up to three pairs of endings. The values are those of the pair with the highest work of separation less what its two cuts cost in the potential.", "check_against_measurements": {"summary": "The works were compared with published values for 30 pairs. The 6 pairs of solid elements, whose values rest on estimated surface energies, were 0.27 J/m² off (root mean square), but the 24 of a metal on a carbide, nitride or boride, mostly measured as liquid drops and then raised by 28% (the median by which the solid metals' calculated surface energies exceed their liquids' measured surface tensions), were 1.3 J/m² too high on average, and their differences hardly beat predicting none (1.15 against 1.26 J/m²). The work functions of 41 faces, nearly all of elements, were 0.31 eV off, and 0.11 eV too low on average. Works between other compounds, and the distance, are unchecked. About a fifth of the library was added after this comparison: most of its magnets, ordered alloys and semimetals, every crystal of over 24 atoms, and those with Pr, Nd or a noble gas.", "properties": {"work of separation": {"bar": "missed, with an error in a change of 1.18 J/m², against a bar of 0.45 and 1.44 for predicting no change", "least_change_taken_as_resolved": "1.45 J/m²"}, "contact potential": {"bar": "missed, with an error in a change of 0.41 eV, against a bar of 0.30 and 0.82 for predicting no change", "least_change_taken_as_resolved": "0.45 eV"}}}, "warnings": ["Nothing tests whether the two crystals would react, or whether this interface could be grown. Other faces, endings or oxygen contents can give very different values."], "caution": "Some of these results are doubtful; see the notes after them.", "substrate": {"formula": "HfRu", "space_group": "Pm-3m", "lattice_lengths_A": [3.219, 3.219, 3.219], "face": "(100)", "cells_in_the_ending": 1, "outer_planes_before_relaxing": "Ru, Hf at 1.6 Å", "bare_work_function_eV": 4.01}, "film": {"formula": "Ti3AlN", "space_group": "Pm-3m", "lattice_lengths_A": [4.11, 4.11, 4.11], "face": "(100)", "cells_in_the_ending": 1, "outer_planes_before_relaxing": "TiAl, Ti₂N at 2.1 Å", "bare_work_function_eV": 4.21}, "fit": "5 cells of Ti₃AlN(100) on 8 of HfRu(100), with [02-1] along [011], in 82.9 Å² and 139 atoms; the film is strained by −0.9% and −0.9% in the plane and +1.2% along its normal", "values": {"work_of_separation_J_per_m2": 4.4, "shortest_distance_across_A": 2.31, "contact_potential_eV": 0.2}, "standard_errors": {}, "definitions": {"work_of_separation_J_per_m2": "The energy to part the interface into two relaxed slabs, with the film still strained.", "shortest_distance_across_A": "The shortest distance between an atom of the substrate and one of the film.", "contact_potential_eV": "The film's work function less the substrate's, on the bare faces that join."}, "search": ["the learned potential PET-MAD, with D3's dispersion, relaxed 32 placings of 4 pairs of endings, and has a work of separation of 4.83 J/m² for this one", "HfRu ends, before relaxing and in one cell of its face, in Ru, Hf at 1.6 Å", "Ti₃AlN ends, before relaxing and in one cell of its face, in TiAl, Ti₂N at 2.1 Å"], "other_endings": ["in the same DFT with Ti₃AlN ending in Ti₂N, TiAl at 2.1 Å, which ranks 0.52 J/m² behind: contact potential −0.27 eV and work of separation 3.89 J/m²", "in the same DFT with HfRu ending in Hf, Ru at 1.6 Å and Ti₃AlN ending in Ti₂N, TiAl at 2.1 Å, which ranks 1.34 J/m² behind: contact potential −0.65 eV and work of separation 3.08 J/m²"], "bonding": "shortest distance across 2.31 Å (Ti–Ru, the film's atom first); contacts within 1.17 times their covalent radii and 0.7 Å of both atoms' shortest: Ti–Ru 16.9 per nm² at 2.31–3.01 Å, Al–Ru 14.5 per nm² at 2.38–2.63 Å, Al–Hf 1.2 per nm² at 3.08 Å, Ti–Hf 1.2 per nm² at 3.23 Å", "structure": {"cell_A": [[6.439, 6.439, 0.0], [-6.439, 6.439, 0.0], [0.0, 0.0, 38.4]], "symbols": "Hf Ru Hf Ru Hf Ru Hf Ru Hf Ru Hf Ru Hf Ru Hf Ru Hf Ru Hf Ru Hf Ru Hf Ru Hf Ru Hf Ru Hf Ru Hf Ru Hf Ru Hf Ru Hf Ru Hf Ru Hf Ru Hf Ru Hf Ru Hf Ru Hf Ru Hf Ru Hf Ru Hf Ru Hf Ru Hf Ru Hf Ru Hf Ru Ti Ti N Ti Al Ti Ti N Ti Al Ti Ti N Ti Al Ti Ti N Ti Al Ti Ti N Ti Al Ti Ti N Ti Al Ti Ti N Ti Al Ti Ti N Ti Al Ti Ti N Ti Al Ti Ti N Ti Al Ti Ti N Ti Al Ti Ti N Ti Al Ti Ti N Ti Al Ti Ti N Ti Al Ti Ti N Ti Al", "substrate_atoms": 64, "positions_from_the_learned_potential_A": [[-3.22, 3.22, 7.51], [-1.61, 4.83, 9.05], [-3.22, 3.22, 10.74], [-1.61, 4.83, 12.34], [-3.22, 3.23, 13.97], [-1.61, 4.86, 15.52], [-3.2, 3.34, 17.18], [-1.46, 4.76, 18.6], [-3.22, 6.44, 7.51], [-1.61, 8.05, 9.05], [-3.22, 6.44, 10.74], [-1.61, 8.05, 12.34], [-3.22, 6.44, 14.03], [-1.59, 8.02, 15.61], [-3.22, 6.45, 17.49], [-1.13, 7.83, 18.89], [0.0, 0.0, 7.51], [-4.83, 8.05, 9.05], [-6.44, 6.44, 10.74], [1.61, 1.61, 12.34], [6.43, 6.44, 13.97], [-4.83, 8.02, 15.53], [6.32, 6.46, 17.19], [1.45, 1.68, 18.61], [0.0, 3.22, 7.51], [1.61, 4.83, 9.05], [0.0, 3.22, 10.74], [1.61, 4.83, 12.34], [-0.0, 3.22, 13.92], [1.64, 4.84, 15.53], [-0.0, 3.22, 17.01], [1.54, 4.68, 18.62], [0.0, 6.44, 7.51], [1.61, 8.05, 9.05], [0.0, 6.44, 10.74], [1.61, 8.05, 12.34], [0.01, 6.45, 13.97], [1.64, 8.07, 15.61], [0.11, 6.42, 17.19], [1.84, 8.54, 18.89], [0.0, 9.66, 7.51], [1.61, 11.27, 9.05], [0.0, 9.66, 10.74], [1.61, 11.27, 12.34], [-0.0, 9.66, 13.98], [-4.85, 4.87, 15.61], [-0.0, 9.66, 17.22], [1.13, 11.5, 18.89], [3.22, 3.22, 7.51], [-1.61, 11.27, 9.05], [-3.22, 9.66, 10.74], [4.83, 4.83, 12.34], [-3.21, 9.65, 13.98], [4.8, 4.81, 15.61], [-3.24, 9.55, 17.19], [-1.83, 10.81, 18.89], [3.22, 6.44, 7.51], [4.83, 8.05, 9.05], [3.22, 6.44, 10.74], [-1.61, 1.61, 12.34], [3.22, 6.44, 14.03], [4.8, 8.05, 15.52], [3.21, 6.44, 17.47], [-1.55, 1.76, 18.59], [-3.2, 6.44, 30.55], [0.66, 11.59, 30.55], [-3.84, 4.51, 30.89], [-3.85, 4.51, 28.66], [-5.13, 7.09, 28.67], [-3.2, 6.44, 26.59], [0.66, 11.59, 26.59], [-3.85, 4.51, 26.59], [-3.88, 4.48, 24.53], [-5.13, 7.08, 24.54], [-3.2, 6.44, 22.57], [0.67, 11.55, 22.4], [-3.85, 4.49, 22.42], [-3.54, 4.44, 20.28], [-5.06, 6.93, 20.66], [0.66, 5.15, 30.55], [-1.91, 3.87, 30.55], [0.02, 3.22, 30.89], [0.02, 3.22, 28.66], [-1.27, 5.8, 28.67], [0.66, 5.15, 26.59], [-1.92, 3.87, 26.59], [0.02, 3.22, 26.59], [0.02, 3.23, 24.51], [-1.27, 5.81, 24.54], [0.66, 5.15, 22.53], [-1.92, 3.87, 22.53], [0.01, 3.22, 22.36], [-0.01, 3.21, 20.2], [-1.34, 5.96, 20.65], [1.95, 9.02, 30.55], [-0.63, 7.73, 30.55], [1.31, 7.08, 30.89], [1.31, 7.09, 28.66], [0.02, 9.66, 28.67], [1.95, 9.02, 26.59], [-0.63, 7.73, 26.59], [1.3, 7.08, 26.59], [1.27, 7.12, 24.53], [0.02, 9.66, 24.53], [1.9, 9.01, 22.4], [-0.65, 7.78, 22.4], [1.28, 7.08, 22.42], [1.23, 6.78, 20.28], [0.0, 9.67, 20.3], [-0.63, 1.29, 30.55], [3.24, 6.44, 30.55], [5.17, 5.8, 30.89], [5.17, 5.8, 28.66], [3.88, 8.38, 28.67], [-0.63, 1.29, 26.59], [3.23, 6.44, 26.59], [5.17, 5.8, 26.59], [5.2, 5.76, 24.53], [3.87, 8.38, 24.54], [-0.63, 1.3, 22.54], [3.23, 6.45, 22.57], [5.19, 5.81, 22.42], [5.24, 6.13, 20.29], [3.72, 8.32, 20.66], [-1.92, 10.3, 30.55], [1.95, 2.58, 30.55], [-2.56, 8.37, 30.89], [-2.56, 8.37, 28.66], [2.59, 4.51, 28.67], [-1.92, 10.3, 26.59], [1.95, 2.58, 26.59], [-2.56, 8.37, 26.59], [-2.52, 8.4, 24.53], [2.6, 4.51, 24.54], [-1.88, 10.32, 22.4], [1.94, 2.57, 22.53], [-2.57, 8.4, 22.42], [-2.88, 8.46, 20.29], [2.75, 4.59, 20.65]], "relaxed_positions_A": [[-3.22, 3.22, 7.51], [-1.61, 4.83, 9.05], [-3.22, 3.22, 10.74], [-1.61, 4.83, 12.34], [-3.22, 3.23, 13.95], [-1.61, 4.86, 15.52], [-3.2, 3.31, 17.17], [-1.51, 4.75, 18.59], [-3.22, 6.44, 7.51], [-1.61, 8.05, 9.05], [-3.22, 6.44, 10.74], [-1.61, 8.05, 12.34], [-3.22, 6.44, 14.0], [-1.59, 8.02, 15.59], [-3.22, 6.44, 17.41], [-1.18, 7.81, 18.87], [0.0, 0.0, 7.51], [-4.83, 8.05, 9.05], [-6.44, 6.44, 10.74], [1.61, 1.61, 12.34], [6.43, 6.43, 13.95], [-4.83, 8.02, 15.52], [6.35, 6.45, 17.17], [1.51, 1.69, 18.59], [0.0, 3.22, 7.51], [1.61, 4.83, 9.05], [0.0, 3.22, 10.74], [1.61, 4.83, 12.34], [0.0, 3.22, 13.91], [1.64, 4.83, 15.52], [0.0, 3.22, 17.02], [1.53, 4.73, 18.59], [0.0, 6.44, 7.51], [1.61, 8.05, 9.05], [0.0, 6.44, 10.74], [1.61, 8.05, 12.34], [0.01, 6.45, 13.95], [1.64, 8.07, 15.59], [0.09, 6.42, 17.17], [1.86, 8.48, 18.87], [0.0, 9.66, 7.51], [1.61, 11.27, 9.05], [0.0, 9.66, 10.74], [1.61, 11.27, 12.34], [-0.0, 9.66, 13.97], [-4.84, 4.86, 15.59], [0.0, 9.66, 17.22], [1.19, 11.51, 18.87], [3.22, 3.22, 7.51], [-1.61, 11.27, 9.05], [-3.22, 9.66, 10.74], [4.83, 4.83, 12.34], [-3.21, 9.65, 13.95], [4.8, 4.81, 15.59], [-3.23, 9.57, 17.17], [-1.85, 10.86, 18.86], [3.22, 6.44, 7.51], [4.83, 8.05, 9.05], [3.22, 6.44, 10.74], [-1.61, 1.61, 12.34], [3.22, 6.44, 14.0], [4.8, 8.05, 15.51], [3.22, 6.44, 17.41], [-1.53, 1.71, 18.58], [-3.21, 6.44, 30.61], [0.66, 11.6, 30.61], [-3.85, 4.51, 30.95], [-3.85, 4.51, 28.73], [-5.14, 7.09, 28.73], [-3.21, 6.44, 26.66], [0.65, 11.59, 26.66], [-3.85, 4.51, 26.65], [-3.92, 4.47, 24.57], [-5.13, 7.08, 24.58], [-3.21, 6.44, 22.59], [0.68, 11.55, 22.43], [-3.85, 4.49, 22.45], [-3.58, 4.46, 20.35], [-5.1, 6.96, 20.66], [0.65, 5.16, 30.61], [-1.92, 3.87, 30.61], [0.01, 3.22, 30.95], [0.01, 3.23, 28.73], [-1.27, 5.8, 28.73], [0.66, 5.16, 26.66], [-1.92, 3.87, 26.66], [0.01, 3.22, 26.65], [0.01, 3.23, 24.56], [-1.28, 5.8, 24.58], [0.65, 5.15, 22.57], [-1.91, 3.86, 22.58], [0.01, 3.22, 22.39], [0.0, 3.21, 20.25], [-1.32, 5.92, 20.65], [1.94, 9.02, 30.61], [-0.63, 7.73, 30.61], [1.3, 7.09, 30.95], [1.3, 7.09, 28.73], [0.01, 9.67, 28.73], [1.94, 9.02, 26.66], [-0.63, 7.73, 26.66], [1.3, 7.09, 26.65], [1.25, 7.16, 24.57], [0.01, 9.66, 24.55], [1.9, 8.99, 22.43], [-0.66, 7.77, 22.43], [1.27, 7.08, 22.45], [1.25, 6.81, 20.34], [0.0, 9.67, 20.29], [-0.63, 1.29, 30.61], [3.23, 6.45, 30.61], [5.16, 5.8, 30.95], [5.16, 5.8, 28.73], [3.88, 8.38, 28.73], [-0.63, 1.29, 26.66], [3.23, 6.44, 26.66], [5.16, 5.8, 26.65], [5.21, 5.73, 24.57], [3.87, 8.37, 24.58], [-0.62, 1.3, 22.58], [3.23, 6.44, 22.59], [5.18, 5.81, 22.45], [5.22, 6.08, 20.35], [3.75, 8.33, 20.66], [-1.92, 10.31, 30.61], [1.95, 2.58, 30.61], [-2.56, 8.37, 30.95], [-2.56, 8.38, 28.73], [2.59, 4.51, 28.73], [-1.92, 10.31, 26.66], [1.94, 2.58, 26.66], [-2.56, 8.37, 26.65], [-2.5, 8.42, 24.57], [2.59, 4.52, 24.58], [-1.89, 10.33, 22.43], [1.93, 2.59, 22.58], [-2.57, 8.4, 22.45], [-2.85, 8.43, 20.35], [2.71, 4.55, 20.65]], "largest_force_eV_per_A": 0.027}, "notes_on_the_results": {"known_limit": "Where a line on other endings gives only their values, their warnings weren't printed. Such an ending may have a field, charge in its bands, next to no gap or rearranged atoms, as about half of those in a test of junctions did. "}, "run_times": ["structure search with the learned potential PET-MAD and D3 (139 atoms): 257 s on 16 vCPUs (AMD EPYC).", "r²SCAN+rVV10 relaxation of a slab in our DFT code, 7 runs (64 to 139 atoms): 35 to 587 s each on 16 vCPUs (AMD EPYC).", "r²SCAN+rVV10 single point of a slab in our DFT code, 7 runs (64 to 139 atoms): 24 to 582 s each on 16 vCPUs (AMD EPYC)."]}